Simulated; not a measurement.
{"formula": "K4PbPu3O12", "space_group": "R-3", "property": "altermagnetism and spin splitting", "method": {"name": "r²SCAN+U (U = 1 eV on Pu)", "program": "dft", "known_error": "Its classing of a given order agreed with a second analysis for all 137 antiferromagnets in our tests, so it is as sure as the calculated order and structure."}, "notes": ["These values belong to the calculated collinear order, which may well not be the real one, and another order would have others.", "The values leave out spin–orbit coupling.", "The remaining notes are on the crystal's structure and ground state.", "The moments on plutonium are the spins alone, without the orbital moment, which opposes the spin and is usually as large or larger. The real moments on plutonium, and their order, may be quite different, or they may vanish.", "An order of f orbitals can distort a crystal far more here than it really does.", "With spin–orbit coupling a gap in r²SCAN+U is usually too narrow, so it needn't be nearer the real one than the gap without.", "r²SCAN+U can choose the wrong magnetic order, or give one to a crystal that really has none."], "caution": "The crystal's structure or ground state is in some doubt; see the notes after the results.", "structure": {"cell": {"a": 12.202, "c": 7.455}, "sites": [["K", "3a", 0, 0, 0], ["K", "9e", 0.5, 0, 0], ["Pb", "3b", 0, 0, 0.5], ["Pu", "9d", 0.5, 0, 0.5], ["O", "18f", 0.0163, 0.2583, 0.0158], ["O", "18f", 0.0762, 0.1849, 0.6901]], "relaxed_in": "r²SCAN+U (U = 1 eV on Pu)", "starting_structure": "a calculated one from the Alexandria database"}, "values": {"is_altermagnet": false, "largest_spin_moment_within_a_sphere_μB": 1.97}, "ground_state": {"method": "r²SCAN+U", "program": "dft", "energy_above_hull_meV_per_atom": 39, "magnetic_order": "antiferromagnetic"}, "notes_on_the_results": {"notes": ["In the calculated order, spins are opposed in 1/3 of the Pu–Pu pairs at 4.31 Å and in half at 6.10 Å. The real crystal's pattern can be another.", "It isn't an altermagnet, since a translation takes one spin's atoms to the other's, which makes the two spins' bands the same at every k-point. None of the orders that were searched is one.", "The remaining notes are on the crystal's structure and ground state.", "The crystal's relaxation began in space group Im-3m with 20 atoms in the primitive cell, and didn't keep that symmetry.", "The ground state's band edges weren't searched for again with spin–orbit coupling, so its gap with that may be too wide."]}}